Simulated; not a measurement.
{"formula": "NbV2Sn", "space_group": "P4/mmm", "property": "orbital make-up of the electronic states", "method": {"name": "r²SCAN, with Löwdin's projections of the states", "program": "our DFT code", "known_error": "In our tests on 61 crystals, our DFT code and VASP agreed within 0.05 eV on a centre and 1 point on a share nine times in ten, but another choice of orbitals often changes a share by 10 to 60% of itself, and typically moves a centre by 0.1 eV, or by 0.3 for an early metal's d and 0.7 for a metal's p."}, "notes": ["Our DFT code projects the states on free atoms' orbitals, made orthogonal by Löwdin's method, and our own script averages over energy, so counts and shares are approximate.", "A shell's centre is the mean energy of the middle 80% of its filled states, over all its element's atoms, and its marks are the means around their 10% and 90% points. Its count includes its share of the bonds, so a formally empty shell has one too.", "Energies are from the Fermi level, and states are counted down to −17 eV. A shell may have gaps between its marks, so its centre is a mean and needn't be a level. Weight in a distant band can pull a mark far out, and the centre too.", "Densities of states are of both spins, and are converged to about 5%, except beside narrow peaks and in dips. Those at the Fermi level are averaged over about 0.1 eV, so beside a steep edge they take in its tail.", "The rest of the states lies in shells that aren't named, such as most elements' outer s, or in no orbital, as between the atoms. Most metals' empty p shells aren't projected on, so their neighbours' counts and shares take in part of that weight.", "These states are calculated without spin–orbit coupling, which would split Sn 5p.", "The remaining notes are on the crystal's structure and ground state.", "r²SCAN can give a metal moments that are too large, or that the real one lacks, and can choose the wrong order."], "structure": {"cell": {"a": 4.363, "c": 3.479}, "sites": [["Nb", "1a", 0, 0, 0], ["V", "2e", 0, 0.5, 0.5], ["Sn", "1c", 0.5, 0.5, 0]], "relaxed_in": "r²SCAN", "starting_structure": "a calculated one from the Alexandria database"}, "values": {"filled_shells": {"Nb 4d": {"electrons_per_atom": 4.4, "centre_eV": -2.17, "lower_mark_eV": -4.4, "upper_mark_eV": -0.8}, "V 3d": {"electrons_per_atom": 3.9, "centre_eV": -1.77, "lower_mark_eV": -3.7, "upper_mark_eV": -0.5}, "Sn 5s": {"electrons_per_atom": 1.3, "centre_eV": -8.79, "lower_mark_eV": -9.9, "upper_mark_eV": -5.9}, "Sn 5p": {"electrons_per_atom": 3.1, "centre_eV": -3.71, "lower_mark_eV": -5.6, "upper_mark_eV": -1.6}}, "states_at_the_fermi_level_per_eV_per_atom": 0.76, "mean_states_per_eV_per_atom_in_ranges_from_the_fermi_level": {"−1.5 to 0 eV": 0.92, "−0.3 to 0 eV": 0.68, "0 to 0.3 eV": 0.72, "0 to 1.5 eV": 0.99}, "shares_at_the_fermi_level_percent": {"V 3d": 69, "Nb 4d": 19, "Sn 5p": 3, "the rest": 8}, "states_at_the_fermi_level_per_eV_per_atom_of_its_element": {"Nb 4d": 0.59, "V 3d": 1.06, "Sn 5s": 0.008, "Sn 5p": 0.099}}, "ground_state": {"method": "r²SCAN", "program": "our DFT code", "energy_above_hull_meV_per_atom": 35, "magnetic_order": "antiferromagnetic"}, "notes_on_the_results": {"notes": ["Within 1.5 eV of the Fermi level the density of states, per eV and atom and averaged over about 0.1 eV, is highest (1.81) at −1.35 eV. It stays above half of that from −2.43 to −0.98 eV, which reaches beyond those 1.5 eV. Within 1.5 eV of the Fermi level it is lowest (0.45) at −0.55 eV."]}, "run_times": {"this_property": ["Our DFT code, r²SCAN single point with density of states (8 atoms, 320 k-points, 2,250-point k-mesh for the density of states, spin-polarised): 29 s on 16 vCPUs (Intel Xeon)."]}}